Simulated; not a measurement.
{"formula": "Fe5RuAl6", "space_group": "P2/m", "property": "orbital make-up of the electronic states", "method": {"name": "r²SCAN, with Löwdin's projections of the states", "program": "our DFT code", "known_error": "In our tests on 61 crystals, our DFT code and VASP agreed within 0.05 eV on a centre and 1 point on a share nine times in ten, but another choice of orbitals often changes a share by 10 to 60% of itself, and typically moves a centre by 0.1 eV, or by 0.3 for an early metal's d and 0.7 for a metal's p."}, "notes": ["Our DFT code projects the states on free atoms' orbitals, made orthogonal by Löwdin's method, and our own script averages over energy, so counts and shares are approximate.", "A shell's centre is the mean energy of the middle 80% of its filled states, over all its element's atoms, and its marks are the means around their 10% and 90% points. Its count includes its share of the bonds, so a formally empty shell has one too.", "Energies are from the Fermi level, and states are counted down to −12 eV, or −17 for Al 3p. A shell may have gaps between its marks, so its centre is a mean and needn't be a level. Weight in a distant band can pull a mark far out, and the centre too.", "Densities of states are of both spins, and are converged to about 5%, except beside narrow peaks and in dips. Those at the Fermi level are averaged over about 0.1 eV, so beside a steep edge they take in its tail.", "The rest of the states lies in shells that aren't named, such as most elements' outer s, or in no orbital, as between the atoms. Most metals' empty p shells aren't projected on, so their neighbours' counts and shares take in part of that weight.", "The remaining notes are on the crystal's structure and ground state.", "r²SCAN puts the magnetic metals Cr, Fe and Co too low in energy beside many of their compounds, so one that has been made can seem unstable, most of all where that element is among its competing phases.", "r²SCAN can give a metal moments that are too large, or that the real one lacks, and can choose the wrong order."], "values": {"filled_shells": {"Fe 3d": {"electrons_per_atom": 7.0, "centre_eV": -2.15, "lower_mark_eV": -4.2, "upper_mark_eV": -0.6}, "Ru 4d": {"electrons_per_atom": 7.7, "centre_eV": -2.71, "lower_mark_eV": -5.2, "upper_mark_eV": -0.8}, "Al 3p": {"electrons_per_atom": 2.3, "centre_eV": -4.09, "lower_mark_eV": -7.8, "upper_mark_eV": -1.2}}, "states_at_the_fermi_level_per_eV_per_atom": 0.36, "mean_states_per_eV_per_atom_in_ranges_from_the_fermi_level": {"−1.5 to 0 eV": 0.89, "−0.3 to 0 eV": 0.45, "0 to 0.3 eV": 0.45, "0 to 1.5 eV": 0.55}, "shares_at_the_fermi_level_percent": {"Fe 3d": 68, "Al 3p": 15, "Ru 4d": 8, "the rest": 9}, "states_at_the_fermi_level_per_eV_per_atom_of_its_element": {"Fe 3d": 0.58, "Ru 4d": 0.34, "Al 3p": 0.1}}, "structure": {"cell": {"a": 4.072, "b": 5.957, "c": 6.371, "beta": 104.43}, "sites": [["Fe", "1a", 0, 0, 0], ["Fe", "2m", 0.3596, 0, 0.6479], ["Fe", "2n", 0.3603, 0.5, 0.6492], ["Ru", "1b", 0, 0.5, 0], ["Al", "2j", 0.5, 0.2405, 0], ["Al", "4o", 0.131, 0.2451, 0.3194]], "relaxed_in": "r²SCAN", "starting_structure": "a calculated one from the Alexandria database"}, "ground_state": {"method": "r²SCAN", "program": "our DFT code", "energy_above_hull_meV_per_atom": 81, "magnetic_order": "antiferromagnetic"}, "notes_on_the_results": {"notes": ["Within 1.5 eV of the Fermi level the density of states, per eV and atom and averaged over about 0.1 eV, is highest (1.25) at −0.85 eV. Within 1.5 eV of the Fermi level it is lowest (0.36) at the Fermi level."]}, "run_times": {"this_property": ["Our DFT code, r²SCAN single point with density of states (24 atoms, 180 k-points, 1,089-point k-mesh for the density of states, spin-polarised): 2.2 min on 16 vCPUs (AMD EPYC)."]}}